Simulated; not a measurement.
{"formula": "Ba2CdNpO6", "space_group": "P2_1/c", "property": "altermagnetism and spin splitting", "method": {"name": "r²SCAN+U (U = 1 eV on Np)", "program": "dft", "known_error": "Its classing of a given order agreed with a second analysis for all 137 antiferromagnets in our tests, so it is as sure as the calculated order and structure."}, "notes": ["These values belong to the calculated collinear order, which may well not be the real one, and another order would have others.", "The values leave out spin–orbit coupling.", "The remaining notes are on the crystal's structure and ground state.", "The moments on neptunium are the spins alone, without the orbital moment, which opposes the spin and is usually as large or larger. The real moments on neptunium, and their order, may be quite different, or they may vanish.", "With spin–orbit coupling a gap in r²SCAN+U is usually too narrow, so it needn't be nearer the real one than the gap without.", "r²SCAN+U can choose the wrong magnetic order, or give one to a crystal that really has none."], "caution": "Some of these results are doubtful; see the notes after them.", "structure": {"cell": {"a": 6.122, "b": 6.06, "c": 10.524, "beta": 125.47}, "sites": [["Ba", "4e", 0.2531, 0.0112, 0.7494], ["Cd", "2a", 0, 0, 0], ["Np", "2d", 0.5, 0, 0.5], ["O", "4e", 0.2012, 0.0062, 0.2635], ["O", "4e", 0.2813, 0.7227, 0.0325], ["O", "4e", 0.3135, 0.2461, 0.0338]], "relaxed_in": "r²SCAN+U (U = 1 eV on Np)", "starting_structure": "a calculated one from the Alexandria database"}, "values": {"is_altermagnet": false, "largest_spin_moment_within_a_sphere_μB": 1.06, "best_other_order_less_best_altermagnet_meV_per_magnetic_atom": -0.2}, "ground_state": {"method": "r²SCAN+U", "program": "dft", "energy_above_hull_meV_per_atom": 0, "magnetic_order": "antiferromagnetic"}, "notes_on_the_results": {"notes": ["In the calculated order, spins are opposed in 3/5 of the Np–Np pairs at 6.07 Å and in all at 6.12 Å. The real crystal's pattern can be another.", "It isn't an altermagnet, since a translation takes one spin's atoms to the other's, which makes the two spins' bands the same at every k-point. Of the orders that were searched, the best altermagnet lies within 0.5 meV per Np of it, which is too close to rank. That compares the best order of each sort on the structure and k-points of the search's rougher runs, and so leaves out what each gains by relaxing. The two oppose about the same shares of the near pairs of spins, so a list of orders by those shares may show them as one.", "The remaining notes are on the crystal's structure and ground state.", "The ground state's band edges weren't searched for again with spin–orbit coupling, so its gap with that may be too wide."]}}